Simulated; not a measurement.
{"formula": "KAlBr6", "space_group": "P1", "property": "effective masses", "method": {"name": "r²SCAN+rVV10 without spin–orbit coupling or phonons, as the bare bands' conductivity masses, averaged over each edge's carriers at 300 K", "program": "The DFT code and BoltzTraP2 26.3.1"}, "notes": ["A carrier's mass is the harmonic mean over directions.", "The distance to the next band is the least at one k-point, among the states within 0.1 eV of the edge.", "Values are capped at 50 mₑ. A heavier mass is only rough, and the interpolation's noise can make it far too light.", "Coordinates of k are in the reciprocal axes of the conventional cell.", "The remaining notes are on the crystal's structure and ground state.", "The gap of a halide in r²SCAN+rVV10 is typically 25 to 35% too narrow, by our tests."], "caution": "Some of these results are doubtful; see the notes after them.", "values": {"electron_mass_mₑ": 3.9, "electron_masses_by_direction_mₑ": {"at 22° from [101]": 1.4, "at 10° from the normal to the ac plane": 17, "at 5° from [10−1]": "over 50"}, "electron_density_of_states_mass_mₑ": 8.1, "effective_density_of_conduction_states_at_300_K_per_cm3": 5.8e+20, "conduction_bottom_at": "near k = (0.15, −0.07, 0.23)", "distance_to_the_next_conduction_band_eV": 2.65, "hole_mass_mₑ": 6.3, "hole_masses_by_direction_mₑ": {"at 7° from a": 3.8, "at 25° from [111]": 7.9, "at 14° from [01−1]": 12}, "hole_density_of_states_mass_mₑ": 9.3, "effective_density_of_valence_states_at_300_K_per_cm3": 7.1e+20, "valence_top_at": "zone-boundary point k = (0.5, −0.5, 0)", "distance_to_the_next_valence_band_eV": 0.02}, "structure": {"cell": {"a": 5.712, "b": 6.864, "c": 7.698, "alpha": 82.97, "beta": 105.21, "gamma": 112.84}, "sites": [["K", "1a", 0, 0, 0], ["Al", "1a", 0.1418, 0.9345, 0.5339], ["Br", "1a", 0.2703, 0.7763, 0.3514], ["Br", "1a", 0.2184, 0.5408, 0.9131], ["Br", "1a", 0.4754, 0.1104, 0.7721], ["Br", "1a", 0.5795, 0.4945, 0.1288], ["Br", "1a", 0.9658, 1.1703, 0.3745], ["Br", "1a", 0.8246, 0.6666, 0.6621]], "relaxed_in": "r²SCAN+rVV10", "starting_structure": "a calculated one from the Open Quantum Materials Database"}, "ground_state": {"method": "r²SCAN+rVV10", "program": "dft", "energy_above_hull_meV_per_atom": 31, "magnetic_order": "none"}, "notes_on_the_results": {"notes": ["Electrons, whose edge lies at a point near k = (0.15, −0.07, 0.23): 1.45 mₑ at 22° from [101], 17.2 at 10° from the normal to the ac plane and 55 at 5° from [10−1], with a harmonic mean of 3.93. Their density-of-states mass, with all bands and valleys, is 8.09 mₑ. At the edge's own wavevector, the next band lies 3.13 eV higher. Among the states within 0.1 eV of the edge, that vertical distance falls to about 2.65 eV.", "The remaining notes are on the crystal's structure and ground state.", "The crystal's relaxation moved far from the starting structure."], "on_the_method": {"known_error": "We have no test on bands as narrow as its electrons' and holes', whose masses depend strongly on the functional, and whose real carriers often hop as small polarons."}}, "run_times": {"this_property": ["r²SCAN+rVV10 single point with band energies, 5 runs (8 atoms, 48 k-points): from 6 s (bands at 296 k-points) to 28 s (bands at 320 k-points) on 16 vCPUs, summing to 61 s.", "r²SCAN+rVV10 single point with band energies (8 atoms, 48 k-points, bands at 1 k-point): 13 s on 4 vCPUs (Intel Xeon).", "BoltzTraP2, band interpolation and Boltzmann transport (8 atoms, 5 bands, 635 irreducible k-points): 8 s on 4 vCPUs (AMD EPYC).", "Together these used 18 vCPU-minutes."]}}